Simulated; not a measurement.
{"formula": "FeP4", "space_group": "C222_1", "property": "orbital make-up of the electronic states", "method": {"name": "r²SCAN, with Löwdin's projections of the states", "program": "our DFT code", "known_error": "In our tests on 61 crystals, our DFT code and VASP agreed within 0.05 eV on a centre and 1 point on a share nine times in ten, but another choice of orbitals often changes a share by 10 to 60% of itself, and typically moves a centre by 0.1 eV, or by 0.3 for an early metal's d and 0.7 for a metal's p."}, "notes": ["Our DFT code projects the states on free atoms' orbitals, made orthogonal by Löwdin's method, and our own script averages over energy, so counts and shares are approximate.", "A shell's centre is the mean energy of the middle 80% of its filled states, over all its element's atoms, and its marks are the means around their 10% and 90% points. Its count includes its share of the bonds, so a formally empty shell has one too.", "Energies are from the valence-band top, and states are counted down to −12 eV, or −17 for P 3p. A shell may have gaps between its marks, so its centre is a mean and needn't be a level. Weight in a distant band can pull a mark far out, and the centre too.", "The shares of the highest filled and the lowest empty state are means over any states that are degenerate with them. Those within 0.3 eV can differ, since a flatter band nearby can outweigh that state.", "The rest of the states lies in shells that aren't named, such as most elements' outer s, or in no orbital, as between the atoms. Most metals' empty p shells aren't projected on, so their neighbours' counts and shares take in part of that weight.", "The remaining notes are on the crystal's structure and ground state.", "A real form can lie above another if it is made at high pressure or temperature. DFT can also misrank two forms, as r²SCAN puts rutile above anatase, and hcp Co above bcc.", "r²SCAN puts the magnetic metals Cr, Fe and Co too low in energy beside many of their compounds, so one that has been made can seem unstable, most of all where that element is among its competing phases.", "The gap in r²SCAN is typically 20 to 30% too narrow, by our tests."], "caution": "The crystal's structure or ground state is in some doubt; see the notes after the results.", "structure": {"cell": {"a": 4.989, "b": 10.205, "c": 5.53}, "sites": [["Fe", "4b", 0, 0.1736, 0.25], ["P", "8c", 0.1802, 0.1823, 0.6339], ["P", "8c", 0.2116, 0.4812, 0.6976]], "relaxed_in": "r²SCAN", "starting_structure": "a measured one from the Crystallography Open Database"}, "values": {"filled_shells": {"Fe 3d": {"electrons_per_atom": 7.1, "centre_eV": -1.66, "lower_mark_eV": -4.4, "upper_mark_eV": -0.5}, "P 3p": {"electrons_per_atom": 3.4, "centre_eV": -4.66, "lower_mark_eV": -10.5, "upper_mark_eV": -1.4}}, "shares_within_0.3_eV_of_the_valence_band_top_percent": {"Fe 3d": 68, "P 3p": 24, "the rest": 9}, "shares_within_0.3_eV_of_the_conduction_band_bottom_percent": {"Fe 3d": 38, "P 3p": 38, "the rest": 24}, "shares_of_the_highest_filled_state_percent": {"Fe 3d": 68, "P 3p": 23, "the rest": 9}, "shares_of_the_lowest_empty_state_percent": {"Fe 3d": 46, "P 3p": 30, "the rest": 24}}, "ground_state": {"method": "r²SCAN", "program": "our DFT code", "energy_above_hull_meV_per_atom": 27, "magnetic_order": "none"}, "notes_on_the_results": {"notes": ["The remaining notes are on the crystal's structure and ground state.", "The crystal lies 27 meV per atom above another structure of this formula, a measured one (COD 1539808) in space group C2/c."]}, "run_times": {"this_property": ["Our DFT code, r²SCAN single point with density of states (10 atoms, 180 k-points, 1,690-point k-mesh for the density of states): 20 s on 16 vCPUs (AMD EPYC)."]}}